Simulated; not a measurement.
{"formula": "Mg2Au8Sn", "space_group": "Immm", "property": "relaxed structure and formation energy", "method": {"name": "r²SCAN", "program": "dft", "known_error": "On alloys and other crystals with few anions or none in our tests, it missed measured formation enthalpies by 0.05 eV per atom and volumes by 1.5% on average. Its competing phases and elements may have used any of our builds. Put on one zero, their energies agreed within 0.13 meV per atom in nine of ten, but about one magnetic run in fifty ended in another state."}, "notes": ["The values with spin–orbit coupling rest on a further run, with no atom moved. All the others leave it out.", "The hull is built from a list of measured and predicted phases of these elements, in the same method. Most of those were relaxed by a learned potential and then loosely by DFT, which in a few left the potential's cell as it was.", "In our tests the cohesive energies of 22 transition metals missed by 0.4 eV per atom on average, and a compound carries its elements' errors in proportion.", "The states at the Fermi level are averaged over about 0.1 eV.", "A label such as Au1 counts that element's sites, in the structure's order.", "The formation energy is relative to hcp Mg, fcc Au and grey Sn.", "Our list of phases has no other structure of this formula, so none was compared.", "r²SCAN puts grey tin, the reference for Sn, about 0.1 eV per atom too far below white tin, the metal (against the real difference in Mehl et al., arXiv:2010.07168). So a metal's formation energy can be about 0.1 eV too high for each Sn atom, as our fit to measured intermetallics also finds, with a wide scatter. That changes its energy above the hull only where elemental Sn is a competing phase."], "values": {"formation_energy_eV_per_atom": -0.252, "energy_above_hull_meV_per_atom": 73, "cohesive_energy_eV_per_atom": 3.35, "band_gap_eV": 0.0, "states_at_fermi_level_per_eV_per_atom": 0.29, "unenhanced_sommerfeld_coefficient_mJ_per_K2_per_mol_of_atoms": 0.68, "density_g_per_cm3": 14.31, "volume_Å3_per_atom": 18.39, "magnetic_order": "none", "formation_energy_with_spin_orbit_eV_per_atom": -0.251, "band_gap_with_spin_orbit_eV": 0.0, "states_at_fermi_level_with_spin_orbit_per_eV_per_atom": 0.29, "dimensions_of_bonding": 3, "is_polar": false, "nearest_neighbours_Å": {"Au–Sn": 2.71, "Mg–Au": 2.77, "Au–Au": 2.81}, "neighbours": {"Mg": "12 Au (10 at 2.77 to 2.90 and 2 at 3.40 Å) [distorted anticuboctahedron]", "Au1": "7 Au (1 at 2.83, 4 at 2.95 and 2 at 2.99 Å), 2 Mg at 2.90 Å and 2 Sn at 3.02 Å", "Au2": "8 Au (2 at 2.81, 2 at 2.99 and 4 at 3.03 Å), 4 Mg (2 at 2.89 and 2 at 3.40 Å) and 2 Sn at 3.20 Å", "Au3": "1 Sn at 2.71 Å, 3 Mg (2 at 2.77 and 1 at 2.90 Å) and 6 Au at 2.81 to 3.03 Å", "Sn": "12 Au (4 at 2.71, 4 at 3.02 and 4 at 3.20 Å) [cuboctahedron]"}, "lowest_mixture_of_other_formulas": [{"formula": "Mg3Au10", "space_group": "P6_3/m", "share_of_atoms": 0.675, "formation_energy_eV_per_atom": -0.382, "structure_is_by_analogy": true}, {"formula": "AuSn", "space_group": "P6_3/mmc", "share_of_atoms": 0.182, "formation_energy_eV_per_atom": -0.13, "structure_is_from": "the Materials Project"}, {"formula": "Mg2Au9", "space_group": "C2/m", "share_of_atoms": 0.143, "formation_energy_eV_per_atom": -0.304, "structure_is_by_analogy": true}], "energy_above_that_mixture_meV_per_atom": 73}, "structure": {"cell": {"a": 4.556, "b": 6.785, "c": 13.087}, "sites": [["Mg", "4i", 0, 0, 0.1931], ["Au", "4g", 0, 0.2082, 0], ["Au", "4j", 0.5, 0, 0.3285], ["Au", "8l", 0, 0.2884, 0.3565], ["Sn", "2c", 0.5, 0.5, 0]], "relaxed_in": "r²SCAN", "before_relaxation": {"source": "a calculated one from the Alexandria database", "space_group": "C2/m", "cell": {"a": 14.478, "b": 6.591, "c": 4.591, "beta": 107.32}, "sites": [["Mg", "4i", 0.3097, 0, 0.807], ["Au", "4g", 0, 0.2849, 0], ["Au", "4i", 0.1746, 0, 0.1805], ["Au", "8j", 0.1455, 0.2819, 0.6513], ["Sn", "2c", 0, 0, 0.5]]}}, "notes_on_the_results": {"notes": ["DFT reaches this structure both by itself and after a learned potential has taken the relaxation's first steps. No distortion of lower symmetry was looked for, except any that an order of spins or orbitals brings, so the crystal may be unstable against one.", "The crystal's relaxation began in space group C2/m with 11 atoms in the primitive cell, and ended within 0.03 Å of the higher symmetry of space group Immm.", "No lower state came from starting with parallel spins."]}, "run_times": {"relaxation_and_ground_state": ["The learned potential PET-MAD, first guess at the structure, which DFT may not use (11 atoms): 12 s on 4 vCPUs (AMD EPYC).", "r²SCAN single point, 6 runs (11 atoms): from 13 s (160 k-points, light settings) to 50 s (480 k-points) on 4 vCPUs, summing to 2.5 min.", "r²SCAN relaxation, 2 runs (11 atoms): 8 s (64 k-points, 5 steps) and 15 s (192 k-points, 7 steps) on 16 vCPUs (AMD EPYC).", "r²SCAN single point with band energies (11 atoms, 243 k-points, bands at 193 k-points): 10 s on 16 vCPUs (AMD EPYC).", "r²SCAN single point with density of states (11 atoms, 135 k-points, 1,080-point k-mesh for the density of states): 22 s on 16 vCPUs (Intel Xeon).", "r²SCAN+SOC single point with density of states (11 atoms, 135 k-points, 1,080-point k-mesh for the density of states): 31 s on 16 vCPUs (AMD EPYC).", "Together these used 34 vCPU-minutes."]}}